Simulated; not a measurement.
{"formula": "AgCd2GaSe4", "space_group": "I-42m", "property": "point defect", "of": {"defect": "Li on Cd's site"}, "method": {"name": "HSE06 supercell at one k-point, with the atoms held where r²SCAN+rVV10 left them after a search in PBEsol, and corrected for its size", "program": "VASP 6.6.1, with our DFT code for the band gap and the permittivities, and pydefect 0.10.1 for the correction", "known_error": "Only two deep acceptors' levels were checked, which were 0.06 and 0.13 eV deeper than measured."}, "notes": ["Charges from +1 to −1 were calculated, in a supercell of 48 atoms whose images lie 11.2 Å apart. There, at one mean-value k-point, away from Γ, VASP relaxed nine defect structures with PBEsol, and then, with r²SCAN+rVV10, the best at each charge that the defect held. A relaxation stops, often at its first step in the second functional, once it is predicted to gain under 4 meV more in the first or 8 meV in the second, and that gain is counted. One that runs out of steps may have up to 50 meV left. The size correction (after Kumagai and Oba) uses a static permittivity of 10.1 to 10.2 by axis.", "Only the nearest neighbours are listed, so longer bonds may be left out.", "The remaining notes are on the crystal's structure and ground state.", "r²SCAN+rVV10 puts Cu's and Ag's filled d levels too high, so such a compound's gap is typically 0.6 to 1.1 eV too narrow, and can close."], "caution": "Some of these results are doubtful; see the notes after them.", "values": {"host_band_gap_eV": 1.44, "stable_charges": [0, -1], "transition_levels": [{"charges": "0/-1", "above_valence_band_eV": null, "below_conduction_band_eV": null}]}, "structure": {"cell": {"a": 6.053, "c": 11.533}, "sites": [["Ag", "2a", 0, 0, 0], ["Cd", "4d", 0, 0.5, 0.25], ["Ga", "2b", 0, 0, 0.5], ["Se", "8i", 0.2334, 0.2334, 0.383]], "relaxed_in": "r²SCAN+rVV10", "starting_structure": "a calculated one from the Alexandria database"}, "ground_state": {"method": "r²SCAN+rVV10", "program": "our DFT code", "energy_above_hull_meV_per_atom": 2, "magnetic_order": "none"}, "notes_on_the_results": {"notes": ["VASP then ran HSE06 on two of the defect's structures and on the perfect cell, with the atoms held. Those are the states that were stable in r²SCAN or might become so, and the hybrid hasn't tested any other charge. The valence-band top is the perfect cell's highest level, moved by r²SCAN's step from its k-point to the true top, and the gap of 1.4 eV is HSE06's by our DFT code.", "A carrier is widely spread in the hybrid. In so small a cell its exchange with itself and the size correction then make its level too deep, so that isn't settled. In our tests such acceptors came out 0.15 to 0.35 eV deeper than measured.", "As the Fermi level rises through the gap, the defect's charge goes from 0 to −1. (0/−1) isn't settled, and came out 0.09 eV above the valence-band top and 1.35 eV below the conduction-band bottom. No positive state was found to be stable in the gap.", "Counting from the valence-band top, the study from r²SCAN+rVV10's energies, in the same gap, has (0/−1) shallow, about 0.065 eV from the valence-band top by a hydrogen-like model.", "At a charge of −1, it has 4 Se at 2.53 Å, where Cd had 4 Se at 2.64 Å. At a charge of 0, with one unpaired electron, it has 4 Se at 2.52 to 2.55 Å, where Cd had 4 Se at 2.64 Å.", "At a charge of 0 a carrier has a wide orbital, which in so small a cell gains up to 0.10 eV too much by exchange with itself, so it may be bound that much less."]}, "run_times": {"this_property": ["Our DFT code, r²SCAN single point, 2 runs (8 atoms): 9 s (75 k-points) and 14 s (200 k-points) on 4 vCPUs (AMD EPYC).", "Our DFT code, r²SCAN single point with band energies, 3 runs (8 atoms, 5×5×5 k-mesh): from 10 s (bands at 3 k-points) to 25 s (bands at 70 k-points) on 4 vCPUs (AMD EPYC), summing to 47 s.", "Our DFT code, HSE06 single point with band energies (8 atoms, 75 k-points, bands at 1 k-point): 47 s on 16 vCPUs (AMD EPYC).", "Our DFT code, r²SCAN DFPT Γ-point phonons, permittivity and Born charges with their ground state (8 atoms, 5×5×5 k-mesh, further k-points of its own for the field's response): 67 s on 16 vCPUs (AMD EPYC).", "pydefect, finite-size charge corrections, 10 runs: 2 to 3 s each on 4 vCPUs (AMD EPYC), summing to 24 s.", "Its runs, timed or not, include those on the perfect crystal, and the semilocal search for the defect's structures."]}}